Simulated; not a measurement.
{"fragment": "SiI3N(CH3)2", "formula": "SiC2H6NI3", "face": "hexagonal MoSi₂(10-11)", "about": "Part of a network of reactions for the thermal atomic layer deposition of MoSi2 on itself. The slab was cut from the crystal at rev-vdW-DF2's lattice (a = 4.612, c = 6.600 Å), and is 6.8 Å thick, with its lowest 45% of atoms held and Si outermost. In rev-vdW-DF2 it had the lowest surface energy, by only 0.7%, of 24 endings of 6 low-index faces that aren't polar, each in its smallest cell, at chemical potentials midway between those of the film's equilibria with its two neighbouring solids. In rev-vdW-DF2's tests of this slab with Cl, CO and an adatom, a finer k-mesh than the energies' moved an energy of adsorption by up to 0.02 eV (1.5%), a wider cell (where the site was the same) by 0.02 eV (1.3%), and more held layers by 0.03 eV (2.0%), where the percentages are of those energies' mean size. The solid MoSi2 of a cycle's reactions is the usual form, against which this one's static energy is +0.028 eV an atom in rev-vdW-DF2. The film is taken to be this form of the crystal, though it may grow in another, or be amorphous.", "method": "Plane-wave PAW DFT. rev-vdW-DF2 made the structures and vibrations, from starts that learned potentials proposed, and r²SCAN+rVV10, optB88-vdW and RPBE are single points on those structures. optB88-vdW is close kin to rev-vdW-DF2, so their agreement shows little, and RPBE has no dispersion, so it binds large fragments too weakly. A star marks what is adsorbed. Each fragment is alone in its cell on a clean face, where a film that grows is crowded and rough. Energies are electronic, with no zero-point energy unless they say so. The slab is Mo18Si42, with its lowest 27 atoms held, in a cell of 1.07 nm² by 25 Å, with a dipole correction. Its k-mesh is 2×2 shifted for structures and 3×3 for energies, which are extrapolated from a Gaussian smearing of 0.2 eV. Each energy had a search for lower electronic states. rev-vdW-DF2's also tested for a magnet, and the other methods have spin only where it found one. Free molecules and solids were relaxed in rev-vdW-DF2 too, in cells and meshes of their own, and each method has one cutoff for them and the slab. Atoms count as bonded within 1.22 times the sum of their covalent radii plus 0.1 Å, and hollows of different stacking aren't told apart. Wavenumbers are with the slab held still, so by the reduced mass the stretch of a bond to one of its atoms is too low, by up to about half where that atom is much the lighter.", "search": "The learned potential PET-MAD relaxed 112 starts, which were made by bringing the free molecule down onto the face, so a form that lies behind a barrier isn't among them. It then tried 96 changes to the lowest. Another learned potential relaxed 144 more starts. DFT relaxed 5 of the proposed structures.", "known_errors": ["Against 9 binding energies of H, O and small molecules on Ru, Rh and Ir, derived from measurements, the mean absolute error was 0.33 eV (29% of the mean size) in rev-vdW-DF2, 0.49 (43%) in r²SCAN+rVV10, 0.33 (29%) in optB88-vdW and 0.29 (25%) in RPBE. In rev-vdW-DF2, all of them were too strong. RPBE's error is mostly that of NH₃ and two alkanes, which it binds too weakly or not at all. In rev-vdW-DF2, 7 differences between them of over 0.2 eV (0.61 on average) were 25% off, and 100% had the right sign. So rev-vdW-DF2 missed our pass mark (0.2 eV and 25%, with differences under 50% off and 85% right in sign). Trends between faces are barely tested. No measured case had a halogen, a precursor or a large ligand, or was on Mo or a compound.", "A random 75 early fragments were searched again, about three times as hard and from another seed. In rev-vdW-DF2 that found a state over 0.1 eV lower (3% of a mean formation energy) in 6 of them, by at most 0.8 eV. The larger ones among them had had about 50 to 65 starts on PET-MAD, where later ones have 112."], "adsorption_energy_eV": {"reaction": "SiI3N(CH3)2(g) → SiI3N(CH3)2*", "rev-vdW-DF2": -0.86, "r²SCAN+rVV10": -0.86, "optB88-vdW": -1.01, "RPBE": 0.3, "range": "1.31 eV, 173% of their mean size (0.15 eV without RPBE)", "signs": "differ, but only by RPBE's"}, "formation_energy_eV": {"reaction": "2 CH4(g) + NH3(g) + SiH4(g) + 3 HI(g) → SiI3N(CH3)2* + 6 H2(g)", "rev-vdW-DF2": -1.52, "r²SCAN+rVV10": -1.39, "optB88-vdW": -1.77, "RPBE": 0.52, "range": "2.29 eV, 176% of their mean size (0.38 eV without RPBE)", "signs": "differ, but only by RPBE's"}, "desorption": {"about": "Whole, by detailed balance with an ideal gas, assuming that every collision sticks with no barrier, on 15 sites a nm². It may react sooner. The adsorbate's atoms vibrate harmonically on a rigid slab, with imaginary modes and those under 50 cm⁻¹ raised to that, which understates the entropy of what is loosely bound.", "°C": [200, 300, 400], "rev-vdW-DF2_zero_point_change_on_adsorbing_eV": 0.02, "free_energy_of_adsorption_at_10_Pa_eV": {"rev-vdW-DF2": [0.6, 0.9, 1.18], "r²SCAN+rVV10": [0.6, 0.89, 1.18], "optB88-vdW": [0.46, 0.75, 1.03]}, "log10_rate_constant_per_s": {"rev-vdW-DF2": [10.0, 11.4, 12.4], "r²SCAN+rVV10": [10.0, 11.4, 12.4], "optB88-vdW": [8.4, 10.1, 11.3], "range": [1.6, 1.3, 1.1]}, "unbound_at_this_structure_or_too_weakly_bound_for_a_rate_in": ["RPBE"]}, "in_rev-vdW-DF2": {"bonded": "no bond to the slab", "bonds_to_the_slab_Å": "none, and the nearest contact is 3.00 Å", "own_bonds_Å": {"C1–N5": 1.46, "N5–C6": 1.46, "N5–Si10": 1.71, "Si10–I11": 2.48, "Si10–I12": 2.48, "Si10–I13": 2.46}, "bader_charge_e": 0.04, "bader_charges_e": {"C1": 0.32, "N5": -1.47, "C6": 0.33, "Si10": 2.09, "I11": -0.46, "I12": -0.43, "I13": -0.45}, "work_function_eV": {"clean": 5.07, "with_it": 4.72}, "largest_move_of_a_slab_atom_Å": 0.02, "wavenumbers_cm-1": "9 15 19 21 23 32 66 70 90 101 117 122 181 199 210 259 286 384 391 422 672 962 1045 1073 1118 1133 1256 1392 1416 1422 1433 1438 1458 2891 2899 2943 2947 3019 3027", "poses_and_their_eV_above_it_on_the_structures_mesh": [["no bond to the slab", 0.0], ["no bond to the slab", 0.05]], "structure_Å": "C1 0.00 0.00 3.59; H2 0.61 -0.48 2.81; H3 0.31 -0.40 4.58; H4 0.21 1.08 3.57; N5 -1.41 -0.27 3.33; C6 -1.71 -1.70 3.32; H7 -1.49 -2.17 4.29; H8 -1.09 -2.19 2.55; H9 -2.76 -1.88 3.06; Si10 -2.58 0.91 3.75; I11 -2.79 1.24 6.20; I12 -1.92 3.09 2.78; I13 -4.79 0.27 2.84"}, "run_times": ["a search for a fragment's poses with the learned potential PET-MAD (73 atoms): 810 s on 16 vCPUs (Intel Xeon).", "relaxations with a learned potential, and not DFT (73 atoms): 23 s on one shared H100.", "rev-vdW-DF2 relaxation of a slab, 6 runs (60 to 73 atoms): 35 to 310 s each on 16 vCPUs (AMD EPYC, Intel Xeon).", "rev-vdW-DF2 single point on a slab, with a search for lower electronic states, 3 runs (60 to 73 atoms): 21 to 175 s each on 16 vCPUs (AMD EPYC, Intel Xeon).", "r²SCAN+rVV10 single point on a slab, with a search for lower electronic states, 2 runs (60 to 73 atoms): 94 to 343 s each on 16 vCPUs (Intel Xeon).", "optB88-vdW single point on a slab, with a search for lower electronic states, 2 runs (60 to 73 atoms): 32 to 38 s each on 16 vCPUs (AMD EPYC, Intel Xeon).", "RPBE single point on a slab, with a search for lower electronic states, 2 runs (60 to 73 atoms): 32 to 33 s each on 16 vCPUs (Intel Xeon).", "rev-vdW-DF2 force constants of an adsorbate by finite differences in the DFT code, 3 runs (73 atoms): 257 to 390 s each on 16 vCPUs (AMD EPYC)."]}